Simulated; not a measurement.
{"formula": "BaPtPuO6", "space_group": "P-31c", "property": "Bader charges", "method": {"name": "r²SCAN, with Bader's analysis of the density", "program": "our DFT code", "known_error": "In our tests on over 100 crystals, our DFT code's and VASP's mean charges of an element differed by 0.01 e in the median, and by about 0.3 e at most, in perchlorates, where our DFT code's match a calculation with all the electrons."}, "notes": ["A Bader charge is not an oxidation state: in a salt it's usually smaller, and in an alloy it also counts how the atoms share the space.", "Our own script averages the atoms' charges, and gives any maximum of the density on a bond between two like atoms of a non-metal or metalloid to those atoms.", "The values leave out spin–orbit coupling.", "The remaining notes are on the crystal's structure and ground state.", "A partly filled 5f shell has several states in r²SCAN, and a calculation can end in one that is up to 0.1 eV per atom above the lowest, with another gap and another ranking of the magnetic orders.", "r²SCAN puts the filled 5f levels of plutonium too high and the empty ones too low, so the real gap may be much wider than r²SCAN's, as it was by 1.5 to 2 eV in our tests of three dioxides.", "r²SCAN can choose the wrong magnetic order, or give one to a crystal that really has none."], "caution": "The crystal's structure or ground state is in some doubt; see the notes after the results.", "values": {"mean_charges_e": {"Ba": 1.7, "Pt": 1.62, "Pu": 2.62, "O": -0.99}, "mean_basin_volumes_Å3": {"Ba": 26.4, "Pt": 12.6, "Pu": 14.1, "O": 15.4}}, "structure": {"cell": {"a": 5.338, "c": 11.898}, "sites": [["Ba", "2b", 0, 0, 0], ["Pt", "2c", "1/3", "2/3", 0.25], ["Pu", "2d", "2/3", "1/3", 0.25], ["O", "12i", 0.0091, 0.3676, 0.1546]], "relaxed_in": "r²SCAN", "starting_structure": "a calculated one from the Alexandria database"}, "ground_state": {"method": "r²SCAN", "program": "our DFT code", "energy_above_hull_meV_per_atom": 86, "magnetic_order": "ferromagnetic", "kind_of_order_is_decided_in_this_method": false}, "notes_on_the_results": {"notes": ["The remaining notes are on the crystal's structure and ground state.", "The ground state's moments on plutonium are the spins alone, without the orbital moments that spin–orbit coupling brings. The real moments on plutonium, and their order, may be quite different, or they may vanish.", "The magnetic order is undecided, since the lowest states are too close to rank with confidence.", "The gap depends on the order: in r²SCAN and on the same k-points, another state, with opposed spins and no net moment, has a gap that is 0.06 eV wider.", "A distortion to a lower symmetry strains the crystal by up to 0.4% and shifts atoms by up to 0.04 Å, which is averaged out in the structure that is given."]}, "run_times": {"this_property": ["Our DFT code, r²SCAN single point with Bader charges (18 atoms, 147 k-points, spin-polarised): 47 s on 16 vCPUs (Intel Xeon)."]}}